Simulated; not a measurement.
{"material": "amorphous Si₆₆B₃₄ at 2.258 g/cm³", "nominal_atomic_percent": {"B": 34.0, "Si": 66.0}, "how_its_cells_were_made": "Learned potentials (NEPs) cooled 6 melts of about 100 atoms (starting temperature 2300 to 2500 K) at 5 to 88 K/ps, at the stated density. Of several coolings of each, the amorphous one of lowest energy was annealed by the learned potential PET-MAD. The amorphous ones were 6 from NEP89. VASP, in r²SCAN+rVV10 without spin, then relaxed each glass's atoms at 0 K. Springs hindered gas molecules from forming while it was hot. The density is an input. So fast a quench leaves far more dangling bonds than a real film has, and the composition may really crystallise or unmix.", "cells": 6, "density": {"method": "It's an input.", "g_per_cm3": 2.26}, "pressure": {"method": "The static pressure at that density, in r²SCAN+rVV10 by our DFT code.", "known_error": "It was within 1.5 GPa of VASP's in 19 films. It depends on the quench, and isn't a prediction of a deposited film's stress.", "gpa": -3.4}, "thermal_conductivity": {"method": "Calculated by the harmonic theory of Allen and Feldman, in r²SCAN+rVV10 without spin, by our plane-wave PAW DFT code. That relaxed each cell's atoms again at its volume, to 0.003 eV/Å, and found its force constants by perturbation theory, at 500 eV and the k-point (¼, ¼, ¼). They were interpolated to 4×4×4 wavevectors. The long-ranged forces of the Born charges are left out in every cell, where the filled and empty levels at that k-point, which may be a defect's, lie within 0.5 eV, and the levels there are smeared by 0.05 eV. A mode's diffusivity sums its couplings to the others by the heat flux, and we gave that sum's delta function a Gaussian's standard deviation of 1.2 to 1.3 meV, which is four spacings of the lower half of the modes. The modes have Bose–Einstein statistics, and the structure is frozen at every temperature. Anharmonicity, the long free paths of sound waves, any electrons' heat and a film's interfaces are left out.", "known_error": "It failed its check, and can read far too low. For 17 films of silicon nitride, silicon and carbon at room temperature, it gave a median 0.7 of the measured value, and 0.4 to 1.0 for eight in ten. It told them apart no better than one constant does. Hydrogenated silicon came out at a third of the measured value, and a bulk diamond-like carbon at under a tenth. Three carbon films read 0.8 to 1.5 at room temperature, and 0.4 to 0.9 at 100 K.", "numerical_tests": "In tests on ten networks' cells, more k-points moved the value at 300 K by 1% or less, and the Born charges' forces by up to 3%. Twice the atoms raised silicon's by 11%. VASP's force constants, with our own sum, agreed within about 1% in one cell.", "cautions": ["Some of these results are doubtful; see the notes after them."], "at_300_k_w_per_m_k": 0.709, "its_standard_error_over_the_cells": 0.02, "by_cell_at_300_k_w_per_m_k": {"1": 0.672, "2": 0.701, "3": 0.779, "4": 0.701, "5": 0.721, "6": 0.677}, "thermal_diffusivity_at_300_k_mm2_per_s": 0.383, "by_temperature_w_per_m_k": {"100 K": 0.405, "150 K": 0.546, "200 K": 0.628, "250 K": 0.678, "300 K": 0.709, "400 K": 0.743, "500 K": 0.761, "600 K": 0.771}, "notes_on_the_results": {"cautions": ["In cells 4, 5 and 6, halving or doubling the Gaussian changes the value at 300 K by 10 to 12%.", "In every cell, halving or doubling the Gaussian changes the value at 100 K by 12 to 21%."]}}, "minimum_thermal_conductivity": {"method": "Cahill and Pohl's formula, for comparison, with the speeds of sound from Voigt's averages of VASP's r²SCAN+rVV10 elastic constants. For those a learned potential proposed how the ions follow a strain.", "known_error": "For 17 films, the value at 300 K was a median 0.75 of the measured one, and 0.55 to 1.5 for eight in ten. It told them apart no better than one constant does.", "longitudinal_and_transverse_speeds_km_per_s": [8.15, 4.88], "at_300_k_w_per_m_k": 1.2, "at_high_temperature_w_per_m_k": 1.5}, "thermodynamics": {"method": "Our harmonic sums over the same r²SCAN+rVV10 modes of our DFT code, at constant volume.", "known_error": "They weren't checked against measurements. They leave out anharmonicity, expansion, the glass transition and the configurational entropy.", "heat_capacity_j_per_g_k": {"100 K": 0.289, "150 K": 0.479, "200 K": 0.627, "250 K": 0.738, "300 K": 0.819, "400 K": 0.924, "500 K": 0.985, "600 K": 1.02}, "vibrational_entropy_at_300_k_j_per_k_and_mole_of_atoms": 16.9, "zero_point_energy_mev_per_atom": 74.6}, "vibrations": {"method": "Our sums over the same harmonic r²SCAN+rVV10 modes and Allen–Feldman diffusivities of our DFT code, with the cells pooled. A participation ratio is 1 where all atoms share a mode's energy equally.", "known_error": "They weren't checked against measurements. In four cells of various glasses, VASP's wavenumbers agreed within about 5 cm⁻¹ (root mean square). So small a cell describes the lowest band poorly, and overstates a localised mode's participation ratio.", "columns": ["per cent of the modes", "their mean diffusivity in mm²/s", "per cent of the conductivity at 300 K", "their mean participation ratio at Γ"], "by_wavenumber_per_cm": {"0 to 100": [2.7, 1.859, 17.5, 0.28], "100 to 200": [19.3, 0.578, 38.1, 0.42], "200 to 300": [15.5, 0.452, 22.3, 0.41], "300 to 400": [17.3, 0.295, 14.5, 0.41], "400 to 500": [18.8, 0.134, 6.3, 0.31], "500 to 600": [7.8, 0.045, 0.7, 0.16], "600 to 700": [6.8, 0.025, 0.3, 0.1], "700 to 800": [5.1, 0.015, 0.1, 0.08], "800 to 900": [4.2, 0.009, 0.0, 0.06], "900 to 1000": [1.8, 0.008, 0.0, 0.04], "1000 to 1100": [0.6, 0.0, 0.0, 0.03], "1100 to 1200": [0.2, 0.0, 0.0, 0.03], "1200 to 1300": [0.1, 0.0, 0.0, 0.02]}}, "run_times": ["r²SCAN+rVV10 relaxation, perturbation theory and Allen–Feldman sums in our DFT code, 6 runs (100 atoms): 511 to 552 s each on 16 vCPUs (AMD EPYC)."]}